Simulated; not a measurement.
{"formula": "Mg4Pd2In3", "space_group": "C2/m", "property": "electric field gradients and quadrupole couplings", "method": {"name": "r²SCAN", "program": "our DFT code", "known_error": "In our tests on 74 crystals, 83 quadrupole couplings of various elements lay typically 10% from the measured ones, and within 25% four times in five, though small ones can be far off."}, "notes": ["The gradients are for atoms at rest. Vzz is the tensor's principal value of largest size. A coupling is the size of eQVzz/h, for the isotope's tabulated quadrupole moment Q (Stone, IAEA, INDC(NDS)-0833, 2021). A site's number counts its element's sites in the structure's order.", "Spin–orbit coupling is left out, which can move the gradients at and beside In. In our tests it moved some heavy elements' by next to nothing, and Bi's in Bi₂Se₃ by over half.", "The gradient at Pd is what is left of large parts that cancel. In our repeats of gradients over 0.3 × 10²¹ V/m² that passed our other checks, our DFT code's and VASP's sizes differed by over a quarter at 3 of 36 sites of Pd and 12 of 55 of Pt."], "caution": "Some of these results are doubtful; see the notes after them.", "structure": {"cell": {"a": 13.978, "b": 4.596, "c": 5.718, "beta": 99.91}, "sites": [["Mg", "4i", 0.2151, 0, 0.1761], ["Mg", "4i", 0.4134, 0, 0.6379], ["Pd", "4i", 0.4011, 0, 0.1075], ["In", "2a", 0, 0, 0], ["In", "4i", 0.1506, 0, 0.657]], "relaxed_in": "r²SCAN", "starting_structure": "a calculated one from the Alexandria database"}, "values": {"sites": {"Mg1": {"Vzz_1e21_V_per_m2": -0.95, "asymmetry": 0.59, "isotope": "25Mg", "quadrupole_coupling_size_MHz": 4.58, "highest_NQR_line_MHz": 1.3}, "Mg2": {"Vzz_1e21_V_per_m2": -1.35, "asymmetry": 0.01, "isotope": "25Mg", "quadrupole_coupling_size_MHz": 6.52, "highest_NQR_line_MHz": 1.96}, "Pd": {"Vzz_1e21_V_per_m2": 3.54, "asymmetry": 0.46, "isotope": "105Pd", "quadrupole_coupling_size_MHz": 56.5, "highest_NQR_line_MHz": 16.3}, "In1": {"Vzz_1e21_V_per_m2": 18.8, "asymmetry": 0.74, "Vzz_axis": "at 84° to its shortest bond (to Pd)", "isotope": "115In", "quadrupole_coupling_size_MHz": 352, "highest_NQR_line_MHz": 55.9}, "In2": {"Vzz_1e21_V_per_m2": 16.5, "asymmetry": 0.39, "Vzz_axis": "at 80° to its shortest bond (to Pd)", "isotope": "115In", "quadrupole_coupling_size_MHz": 307, "highest_NQR_line_MHz": 50.6}}}, "ground_state": {"method": "r²SCAN", "program": "our DFT code", "energy_above_hull_meV_per_atom": 5, "magnetic_order": "none"}, "notes_on_the_results": {"notes": ["By Löwdin's projections, In1's p orbital along the axis of Vzz holds 0.77 electrons, and the two across it 0.96 each on average; In2's p orbital along the axis of Vzz holds 0.88 electrons, and the two across it 1.08 each on average. These counts move charge from anions to cations, so they compare only between sites with like neighbours, and to about 0.03 electron. In our tests an imbalance of under 0.2 electron followed the gradient poorly.", "At Mg1, Mg2 and Pd, a coarser mesh of k-points may change the gradient by up to a quarter, or by 0.04 × 10²¹ V/m² where it is small."]}, "run_times": {"this_property": ["Our DFT code, r²SCAN single point with electric field gradients, 2 runs (9 atoms): 19 s (1,152 k-points) and 36 s (2,376 k-points) on 16 vCPUs (AMD EPYC).", "Our DFT code, r²SCAN single point (9 atoms, 576 k-points): 17 s on 16 vCPUs (AMD EPYC).", "Together these used 19 vCPU-minutes."]}}